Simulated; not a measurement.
{"formula": "C13H15BrF4N2", "space_group": "Cc", "property": "spin–orbit splittings at the band edges", "method": {"name": "r²SCAN with spin–orbit coupling", "program": "dft", "known_error": "In our tests on 11 semiconductors with no atom heavier than tellurium, r²SCAN's split-off energies were typically 5% under the measured ones (in Carrier and Wei, arXiv:cond-mat/0403409), while its gaps are usually too narrow, and its spin splittings have had only one test against measurement (Sakano et al., arXiv:1205.3005)."}, "notes": ["The bands, and so the gap, were made self-consistent with spin–orbit coupling, with no atom moved.", "Coordinates of k are in the reciprocal axes of the conventional cell.", "The remaining notes are on the crystal's structure and ground state.", "In a crystal of molecules, the gap in r²SCAN+rVV10 was typically 35 to 45% narrower than by G₀W₀ in our tests."], "structure": {"cell": {"a": 10.625, "b": 10.4, "c": 12.476, "beta": 111.87}, "sites": [["C", "4a", 0, 0.0195, 0], ["C", "4a", 0.0614, 0.2349, 0.9489], ["C", "4a", 0.16, 0.1932, 0.7967], ["C", "4a", 0.1673, 0.1805, 0.9098], ["C", "4a", 0.2405, 0.4687, 0.3072], ["C", "4a", 0.2474, 0.3917, 0.49], ["C", "4a", 0.2592, 0.1438, 0.7613], ["C", "4a", 0.281, 0.1182, 0.9866], ["C", "4a", 0.3542, 0.293, 0.4877], ["C", "4a", 0.3706, 0.0801, 0.8381], ["C", "4a", 0.3636, 0.3862, 0.3118], ["C", "4a", 0.3802, 0.0683, 0.9512], ["C", "4a", 0.3799, 0.4278, 0.9804], ["H", "4a", 0.0163, 0.3207, 0.8998], ["H", "4a", 0.0516, 0.0461, 0.0905], ["H", "4a", 0.0699, 0.021, 0.4637], ["H", "4a", 0.1051, 0.2592, 0.0404], ["H", "4a", 0.1477, 0.3467, 0.454], ["H", "4a", 0.1475, 0.4134, 0.2664], ["H", "4a", 0.2367, 0.4446, 0.7567], ["H", "4a", 0.2675, 0.4212, 0.5788], ["H", "4a", 0.3069, 0.2118, 0.4317], ["H", "4a", 0.3322, 0.294, 0.2683], ["H", "4a", 0.3835, 0.3902, 0.0633], ["H", "4a", 0.3869, 0.3478, 0.9263], ["H", "4a", 0.4175, 0.2616, 0.5744], ["H", "4a", 0.4299, 0.4384, 0.2779], ["H", "4a", 0.4487, 0.0429, 0.8103], ["N", "4a", 0.2497, 0.493, 0.9229], ["N", "4a", 0.4463, 0.3567, 0.4364], ["Br", "4a", 0.0616, 0.1572, 0.2776], ["F", "4a", 0.0548, 0.2556, 0.7191], ["F", "4a", 0.2449, 0.1588, 0.651], ["F", "4a", 0.297, 0.107, 0.0979], ["F", "4a", 0.4867, 0.0086, 0.0296]], "relaxed_in": "r²SCAN+rVV10", "starting_structure": "a measured one from the Crystallography Open Database"}, "values": {"r²SCAN_gap_without_the_coupling_eV": 3.29, "r²SCAN_gap_with_the_coupling_eV": 3.2, "valence_top_at": "near k = (0.5, 0.33, −0.5)", "conduction_bottom_at": "zone-boundary point k = (0.5, 0.5, −0.5)", "valence_spin_splitting_meV": 20, "valence_spin_splitting_coefficient_α_eV_Å": 0.11, "conduction_spin_splitting_meV": 0, "conduction_spin_splitting_coefficient_α_eV_Å": "under 0.05"}, "ground_state": {"method": "r²SCAN+rVV10", "program": "dft", "energy_above_hull_meV_per_atom": 299, "magnetic_order": "none"}, "notes_on_the_results": {"notes": ["Without the coupling, neither edge is a threefold level that lies clear of the other bands, so no split-off energy is given.", "Spins at the valence edge: the band's two branches lie 20 meV apart. The edge lies 0.101 Å⁻¹ from the zone-boundary point k = (0.5, 0.5, −0.5), where time reversal makes them meet, and 4.8 meV higher than the band there. Near that point they part by 2αk, with a linear coefficient α of 0.11 eV Å roughly along [1 3 1], under 0.05 roughly along [1 −1 3], and next to nothing at right angles to both. The spins keep mostly to one axis, roughly along [3 3 −1]. Their component along it makes up 98% of their squared length, with each direction of k weighted by its splitting squared. The points that are equivalent to it, or nearly, have other axes, and over them all the share is 68%. Rashba's pattern makes up 28% of the spins' squared length, with the same weights.", "Spins at the conduction edge: the band's two branches lie within 1 meV of each other. Near the zone-boundary point k = (0.5, 0.5, −0.5) they have no splitting that is linear in k, or one with a coefficient under 0.05 eV Å.", "The remaining notes are on the crystal's structure and ground state.", "Its volume ends 5% smaller than in the measured structure from which it began. The calculation leaves out thermal and zero-point expansion."]}, "run_times": {"this_property": ["r²SCAN single point, 2 runs (70 atoms): 9 s (18 k-points) and 25 s (75 k-points) on 16 vCPUs (AMD EPYC).", "r²SCAN single point with band energies, 2 runs (70 atoms, 18 k-points): 22 s (bands at 29 k-points) and 89 s (bands at 54 k-points) on 16 vCPUs.", "r²SCAN+SOC single point with band energies (70 atoms, 18 k-points, with a search for the band edges over many further k-points): 2.8 min on 16 vCPUs (AMD EPYC).", "Together these used 84 vCPU-minutes."]}}